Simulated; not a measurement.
{"formula": "C16H26Cu2N4O12", "space_group": "P-1", "property": "surface energy and band edges", "of": {"face": "(1 0 -1)", "termination": "H (out of CH3O2), with H (out of H2O) at 0.42 Å, CH (out of CH2O) at 0.77 Å, H at 1.92 Å, C at 2.07 Å, H at 2.19 Å, 2 H at 2.30 Å, H at 2.43 Å, O at 2.54 Å, HO (out of CH2O) at 2.67 Å, C at 2.87 Å, HO (out of H2O) at 3.08 Å, C3N at 3.27 Å, CH2O2 (out of CH3O2) at 3.52 Å and O at 3.71 Å beneath it as cut"}, "method": {"name": "r²SCAN+rVV10 on a slab, with HSE06 for the band edges that are marked so", "program": "dft", "known_error": "Magnets with a gap are untested, and on ten faces of other crystals ionisation energies were on average 0.8 eV too low in r²SCAN and 0.4 eV off in HSE06, and up to 1.7 and 1.1 too low."}, "notes": ["The slab was started in the crystal's magnetic order, and no other was tried at the face.", "Layers, chains or molecules can stay where the learned potential left them, with forces under the limit, so the outer atoms' moves are unsure.", "The moments are sizes, for each element's outermost atoms, however deep those lie. Each is within a sphere whose radius is about 0.4 of its atom's shortest bond, so a change in that bond at the face changes the value by that alone.", "The cut isn't flat, but goes round some atoms.", "The cut breaks only hydrogen bonds, 2.0 H···O (2.09 Å) per nm², for the two new faces together.", "The slab's atoms weren't shaken in DFT, so any distortion that orders the orbitals at the face may have been missed. In our tests with a U on six faces whose ions have a choice of orbitals, shaking lowered two surface energies, by 12 and 23%.", "The slab is bare and stoichiometric. A learned potential (PET-OMat) chose its cut and starting positions, from which r²SCAN+rVV10 relaxed it, with its middle held. A reconstruction may have been missed.", "The remaining notes are on the crystal's structure and ground state.", "r²SCAN binds monovalent Cu in oxides too weakly against divalent Cu and the metal, by about 0.1 eV for each Cu atom in our test against measurement. So it makes Cu₂O unstable against CuO and Cu, though the real one is stable.", "Without a U, the gap in r²SCAN+rVV10 of a compound with moments on an open d shell can be several times too narrow.", "r²SCAN+rVV10 can choose the wrong magnetic order, or give one to a crystal that really has none."], "values": {"surface_energy_J_per_m2": 0.18, "ionisation_energy_eV": 4.86, "electron_affinity_eV": 3.56, "ionisation_energy_hse06_eV": 6.36, "electron_affinity_hse06_eV": 2.78, "gap_at_face_eV": 1.3, "tensile_surface_stress_averaged_over_directions_N_per_m": 0.1, "outer_atoms_move_out_from_slab_middle_A": {"H": -0.15}, "moment_within_spheres_of_topmost_atoms_μB": {"Cu": 0.67}, "their_moment_within_spheres_in_the_crystal_μB": {"Cu": 0.67}}, "structure": {"cell": {"a": 7.106, "b": 7.856, "c": 10.83, "alpha": 77.81, "beta": 81.44, "gamma": 64.7}, "sites": [["N", "2i", 0.1314, 0.0824, 0.3478], ["N", "2i", 0.2423, 1.0107, 0.2463], ["H", "2i", 0.0141, 0.5811, 0.8502], ["H", "2i", 0.0254, 0.505, 0.7036], ["H", "2i", 0.1273, 0.1414, 0.5211], ["H", "2i", 0.1762, 0.6547, 0.3335], ["H", "2i", 0.253, 0.4298, 0.7861], ["H", "2i", 0.2551, 0.7346, 0.6711], ["H", "2i", 0.2895, 0.6613, 0.5422], ["H", "2i", 0.271, 0.1346, 0.6706], ["H", "2i", 0.3214, 0.3871, 0.071], ["H", "2i", 0.3763, 0.4934, 0.3935], ["H", "2i", 0.4017, 0.3192, 0.2295], ["H", "2i", 0.4525, 0.5024, 0.1284], ["H", "2i", 0.4751, 0.1161, 0.8462], ["Cu", "2i", 0.0829, 1.0101, 0.0927], ["C", "2i", 0.052, 0.2932, 0.8708], ["C", "2i", 0.0863, 0.463, 0.7968], ["C", "2i", 0.2305, 0.0788, 0.4432], ["C", "2i", 0.3511, 0.775, 0.9125], ["C", "2i", 0.4493, 0.9358, 0.2412], ["C", "2i", 0.4489, 1.0011, 0.4455], ["C", "2i", 0.4414, 0.3672, 0.1312], ["C", "2i", 0.4395, 0.0731, 0.6608], ["O", "2i", 0.0327, 0.7831, 0.1828], ["O", "2i", 0.1122, 0.2339, 0.9818], ["O", "2i", 0.1976, 0.8223, 0.847], ["O", "2i", 0.2332, 0.5825, 0.4138], ["O", "2i", 0.3423, 0.8372, 0.0127], ["O", "2i", 0.3613, 0.6736, 0.6082]], "relaxed_in": "r²SCAN+rVV10", "starting_structure": "a measured one from the Crystallography Open Database", "slab": {"atoms": 180, "thickness_A": 16.0, "surface_cell": {"a": 7.86, "b": 12.99, "gamma": 101.2}}}, "ground_state": {"method": "r²SCAN+rVV10", "program": "dft", "energy_above_hull_meV_per_atom": 198, "magnetic_order": "antiferromagnetic"}, "notes_on_the_results": {"notes": ["The remaining notes are on the crystal's structure and ground state.", "Its volume ends 8% smaller than in the measured structure from which it began. The calculation leaves out thermal and zero-point expansion."]}, "run_times": {"this_property": ["The learned potential PET-OMat, first guess at the structure, which DFT may not use (60 atoms): 44 s on 4 vCPUs (AMD EPYC).", "The learned potential PET-OMat, screening and relaxations of candidate slabs, 6 runs: from 9 s (at most 96 atoms) to 22 min (at most 200 atoms, 13 faces) on 16 vCPUs, summing to 33 min.", "r²SCAN+rVV10 relaxation in a fixed cell, 8 runs (spin-polarised, cell with vacuum): from 2.4 min (120 atoms, 9 k-points, 13 steps) to 7.9 min (180 atoms, 6 k-points, 10 steps) on 16 vCPUs, summing to 40 min.", "r²SCAN+rVV10 single point, 17 runs (spin-polarised): from 28 s (120 atoms, 4 k-points, cell with vacuum) to 2.9 min (180 atoms, 6 k-points, cell with vacuum) on 16 vCPUs, summing to 19 min.", "r²SCAN+rVV10 single point with band energies, 5 runs (spin-polarised): from 21 s (60 atoms, 18 k-points, bands at 1 k-point) to 3.7 min (180 atoms, 9 k-points, bands at 20 k-points, cell with vacuum) on 16 vCPUs (AMD EPYC), summing to 14 min.", "HSE06 single point with band energies (60 atoms, 18 k-points, bands at 5 k-points, spin-polarised): 83 s on 32 vCPUs (Intel Xeon).", "HSE06 single point, 4 runs (120 atoms, spin-polarised, cell with vacuum): from 2.7 min to 3.3 min (both of those: 4 k-points) on 16 vCPUs (AMD EPYC), summing to 12 min.", "Together these used 32 vCPU-hours.", "These runs were for 4 cuts of its faces together."]}}